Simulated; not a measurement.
{"formula": "NiCo3Se4", "space_group": "P-43m", "property": "orbital make-up of the electronic states", "method": {"name": "r²SCAN, with Löwdin's projections of the states", "program": "our DFT code", "known_error": "In our tests on 61 crystals, our DFT code and VASP agreed within 0.05 eV on a centre and 1 point on a share nine times in ten, but another choice of orbitals often changes a share by 10 to 60% of itself, and typically moves a centre by 0.1 eV, or by 0.3 for an early metal's d and 0.7 for a metal's p."}, "notes": ["Our DFT code projects the states on free atoms' orbitals, made orthogonal by Löwdin's method, and our own script averages over energy, so counts and shares are approximate.", "A shell's centre is the mean energy of the middle 80% of its filled states, over all its element's atoms, and its marks are the means around their 10% and 90% points. Its count includes its share of the bonds, so a formally empty shell has one too.", "Energies are from the Fermi level, and states are counted down to −12 eV, or −17 for Se 4p. A shell may have gaps between its marks, so its centre is a mean and needn't be a level. Weight in a distant band can pull a mark far out, and the centre too.", "Densities of states are of both spins, and are converged to about 5%, except beside narrow peaks and in dips. Those at the Fermi level are averaged over about 0.1 eV, so beside a steep edge they take in its tail.", "The rest of the states lies in shells that aren't named, such as most elements' outer s, or in no orbital, as between the atoms. Most metals' empty p shells aren't projected on, so their neighbours' counts and shares take in part of that weight.", "These states are calculated without spin–orbit coupling, which would split Se 4p.", "The remaining notes are on the crystal's structure and ground state.", "Without a U, r²SCAN can turn an insulating sulfide or selenide with moments into a metal, as r²SCAN did GaV₄S₈ in our tests, though most such metals had no gap in HSE06 either.", "r²SCAN can give a metal moments that are too large, or that the real one lacks, and can choose the wrong order.", "r²SCAN puts the magnetic metals Cr, Fe and Co too low in energy beside many of their compounds, so this crystal's energy above the hull may be too high."], "caution": "The crystal's structure or ground state is in some doubt; see the notes after the results.", "values": {"filled_shells": {"Ni 3d": {"electrons_per_atom": 8.8, "centre_eV": -2.11, "lower_mark_eV": -4.1, "upper_mark_eV": -0.7}, "Co 3d": {"electrons_per_atom": 7.6, "centre_eV": -2.74, "lower_mark_eV": -4.8, "upper_mark_eV": -0.8}, "Se 4p": {"electrons_per_atom": 4.6, "centre_eV": -3.93, "lower_mark_eV": -5.7, "upper_mark_eV": -1.1}}, "states_at_the_fermi_level_per_eV_per_atom": 0.33, "mean_states_per_eV_per_atom_in_ranges_from_the_fermi_level": {"−1.5 to 0 eV": 0.98, "−0.3 to 0 eV": 0.39, "0 to 0.3 eV": 0.53, "0 to 1.5 eV": 0.74}, "shares_at_the_fermi_level_percent": {"Co 3d": 51, "Se 4p": 26, "Ni 3d": 19, "the rest": 4}, "states_at_the_fermi_level_per_eV_per_atom_of_its_element": {"Ni 3d": 0.5, "Co 3d": 0.45, "Se 4p": 0.17}}, "structure": {"cell": {"a": 5.415}, "sites": [["Ni", "1a", 0, 0, 0], ["Co", "3d", 0.5, 0, 0], ["Se", "4e", 0.2546, 0.2546, 0.2546]], "relaxed_in": "r²SCAN", "starting_structure": "a calculated one from the Alexandria database"}, "ground_state": {"method": "r²SCAN", "program": "our DFT code", "energy_above_hull_meV_per_atom": 73, "magnetic_order": "antiferromagnetic"}, "notes_on_the_results": {"notes": ["Within 1.5 eV of the Fermi level the density of states, per eV and atom and averaged over about 0.1 eV, is highest (1.63) at −1.00 eV. It stays above half of that from −1.58 to −0.43 eV, which reaches beyond those 1.5 eV. Within 1.5 eV of the Fermi level it is lowest (0.33) at the Fermi level.", "The remaining notes are on the crystal's structure and ground state.", "In its magnetic order, a distortion strains the crystal by up to 2.1% and shifts atoms by up to 0.02 Å, which is averaged out in the structure that is given."]}, "run_times": {"this_property": ["Our DFT code, r²SCAN single point with density of states (16 atoms, 196 k-points, 864-point k-mesh for the density of states, spin-polarised): 2.7 min on 16 vCPUs (AMD EPYC)."]}}